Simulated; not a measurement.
{"formula": "MgPd6Ga5", "space_group": "Cmmm", "property": "orbital make-up of the electronic states", "method": {"name": "r²SCAN, with Löwdin's projections of the states", "program": "our DFT code", "known_error": "In our tests on 61 crystals, our DFT code and VASP agreed within 0.05 eV on a centre and 1 point on a share nine times in ten, but another choice of orbitals often changes a share by 10 to 60% of itself, and typically moves a centre by 0.1 eV, or by 0.3 for an early metal's d and 0.7 for a metal's p."}, "notes": ["Our DFT code projects the states on free atoms' orbitals, made orthogonal by Löwdin's method, and our own script averages over energy, so counts and shares are approximate.", "A shell's centre is the mean energy of the middle 80% of its filled states, over all its element's atoms, and its marks are the means around their 10% and 90% points. Its count includes its share of the bonds, so a formally empty shell has one too.", "Energies are from the Fermi level, and states are counted down to −12 eV, or −17 for Ga 4s and Ga 4p. A shell may have gaps between its marks, so its centre is a mean and needn't be a level. Weight in a distant band can pull a mark far out, and the centre too.", "Densities of states are of both spins, and are converged to about 5%, except beside narrow peaks and in dips. Those at the Fermi level are averaged over about 0.1 eV, so beside a steep edge they take in its tail.", "The rest of the states lies in shells that aren't named, such as most elements' outer s, or in no orbital, as between the atoms. Most metals' empty p shells aren't projected on, so their neighbours' counts and shares take in part of that weight."], "structure": {"cell": {"a": 4.365, "b": 13.12, "c": 6.14}, "sites": [["Mg", "2a", 0, 0, 0], ["Pd", "4l", 0, 0.5, 0.2611], ["Pd", "8n", 0, 0.1733, 0.2524], ["Ga", "2d", 0, 0, 0.5], ["Ga", "4i", 0, 0.3392, 0], ["Ga", "4j", 0, 0.3359, 0.5]], "relaxed_in": "r²SCAN", "starting_structure": "a calculated one from the Alexandria database"}, "values": {"filled_shells": {"Pd 4d": {"electrons_per_atom": 9.4, "centre_eV": -3.67, "lower_mark_eV": -5.5, "upper_mark_eV": -2.0}, "Ga 4s": {"electrons_per_atom": 1.1, "centre_eV": -7.61, "lower_mark_eV": -9.8, "upper_mark_eV": -2.5}, "Ga 4p": {"electrons_per_atom": 2.2, "centre_eV": -4.09, "lower_mark_eV": -8.0, "upper_mark_eV": -0.6}}, "states_at_the_fermi_level_per_eV_per_atom": 0.33, "mean_states_per_eV_per_atom_in_ranges_from_the_fermi_level": {"−1.5 to 0 eV": 0.38, "−0.3 to 0 eV": 0.37, "0 to 0.3 eV": 0.32, "0 to 1.5 eV": 0.27}, "shares_at_the_fermi_level_percent": {"Ga 4p": 41, "Pd 4d": 35, "Ga 4s": 12, "the rest": 12}, "states_at_the_fermi_level_per_eV_per_atom_of_its_element": {"Pd 4d": 0.23, "Ga 4s": 0.094, "Ga 4p": 0.33}}, "ground_state": {"method": "r²SCAN", "program": "our DFT code", "energy_above_hull_meV_per_atom": 56, "magnetic_order": "none"}, "notes_on_the_results": {"notes": ["Within 1.5 eV of the Fermi level the density of states, per eV and atom and averaged over about 0.1 eV, is highest (0.62) at −0.85 eV. It stays above half of that from −1.08 to +0.42 eV. Within 1.5 eV of the Fermi level it is lowest (0.15) at the lower end of that range.", "The remaining notes are on the crystal's structure and ground state.", "The crystal's relaxation began in space group P2/m with 12 atoms in the primitive cell, and ended within 0.03 Å of the higher symmetry of space group Cmmm."]}, "run_times": {"this_property": ["Our DFT code, r²SCAN single point with density of states (12 atoms, 486 k-points, 2,816-point k-mesh for the density of states): 62 s on 16 vCPUs (Intel Xeon)."]}}